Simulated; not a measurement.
{"formula": "MnWO4", "space_group": "P2/c", "property": "band gap", "method": {"name": "HSE06, without phonons or spin–orbit coupling, but for the values that name the coupling", "program": "dft", "known_error": "In our tests on 44 magnetic insulators of 3d metals, HSE06 missed the measured gap, mostly an edge of absorption, by 0.7 eV on average, and was usually too wide."}, "notes": ["Whether the gap is direct is judged in the zone of the magnetic cell, which is twice as large as the crystal's primitive cell and folds its bands.", "Excitations within a partly filled d shell can absorb light far below this gap.", "That is with the moments along c, and is only an estimate, since a magnet's band edges may be other states in the two methods.", "The remaining notes are on the crystal's structure and ground state.", "r²SCAN+U can choose the wrong magnetic order, or give one to a crystal that really has none."], "caution": "The crystal's structure or ground state is in some doubt; see the notes after the results.", "values": {"band_gap_eV": 3.36, "gap_type": "indirect", "least_direct_gap_eV": 3.47, "band_gap_with_spin_orbit_eV": 3.33, "sizes_of_the_largest_moments_within_atomic_spheres_μB": {"Mn": 4.2}}, "measured": ["Measured: ordered moment 4.5 μB (wolframite, monoclinic P2/c, for Mn, 9 K, neutron diffraction)."], "structure": {"cell": {"a": 4.824, "b": 5.771, "c": 5, "beta": 91.1}, "sites": [["Mn", "2e", 0, 0.1816, 0.25], ["W", "2f", 0.5, 0.6799, 0.25], ["O", "4g", 0.2483, 0.1263, 0.6048], ["O", "4g", 0.2898, 0.3969, 0.0578]], "relaxed_in": "r²SCAN+U (U = 1.7 eV on Mn and 3 eV on W)", "starting_structure": "a measured one from the Crystallography Open Database"}, "ground_state": {"method": "r²SCAN+U", "program": "dft", "energy_above_hull_meV_per_atom": 0, "band_gap_eV": 2.58, "band_gap_with_spin_orbit_eV": 2.55, "magnetic_order": "antiferromagnetic"}, "notes_on_the_results": {"notes": ["The gap with spin–orbit coupling is HSE06's, less the 0.03 eV that the coupling takes from the gap in r²SCAN+U on this structure.", "The remaining notes are on the crystal's structure and ground state.", "One compound that might be among its lowest competing phases, W₂₅O₇₃ (from the Materials Project, space group P2/c, with 196 atoms in its primitive cell), went uncalculated, so the energy above the hull may be too low."]}, "run_times": {"this_property": ["HSE06 single point with band energies (24 atoms, 24 k-points, bands at 4 k-points, spin-polarised): 3.1 min on 16 vCPUs (Intel Xeon)."]}}